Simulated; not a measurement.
{"series": "Ti(CH3NCH2)(N(CH3)2)Cl2* → Ti(N(CH3)2)Cl2* + CH3NCH2*, on the clean faces of conductors", "what_changes": "the face", "about": "These values are gathered from the members' own records, and the series may have further members that aren't given here. A pair of members is compared in the methods that have both. The methods disagree on it if two put it in opposite orders, each by more than any stated margin, and it's otherwise too close to tell if one is within that margin. Signs are counted likewise. A percentage is null where the mean size is within the margin. Agreement between methods doesn't show that they're right.", "quantities": [{"quantity": "the reaction's energy, in eV", "methods_and_checks": ["Plane-wave PAW DFT. rev-vdW-DF2 made the structures and vibrations, from starts that learned potentials proposed, and r²SCAN+rVV10, optB88-vdW and RPBE are single points on those structures. optB88-vdW is close kin to rev-vdW-DF2, so their agreement shows little, and RPBE has no dispersion, so it binds large fragments too weakly. A star marks what is adsorbed. Each fragment is alone in its cell on a clean face, where a film that grows is crowded and rough. Energies are electronic, with no zero-point energy unless they say so. Against 9 binding energies of H, O and small molecules on Ru, Rh and Ir, derived from measurements, the mean absolute error was 0.33 eV (29% of the mean size) in rev-vdW-DF2, 0.49 (43%) in r²SCAN+rVV10, 0.33 (29%) in optB88-vdW and 0.29 (25%) in RPBE. In rev-vdW-DF2, all of them were too strong. RPBE's error is mostly that of NH₃ and two alkanes, which it binds too weakly or not at all. In rev-vdW-DF2, 7 differences between them of over 0.2 eV (0.61 on average) were 25% off, and 100% had the right sign. So rev-vdW-DF2 missed our pass mark (0.2 eV and 25%, with differences under 50% off and 85% right in sign). Trends between faces are barely tested. No measured case had a halogen, a precursor or a large ligand, or was on Mo or a compound. In all 26 whole reactions that were checked against tabulated enthalpies (of metal halides, carbonyls and RuO₄), all four methods put the way from the gaseous precursor to the film too far uphill, by a mean 1.6 to 1.9 eV a molecule (47% to 57% of the mean size). Their spread doesn't show this error, and how it's shared among the steps is unknown."], "members": [{"member": "Al₃Ti(110)", "rev-vdW-DF2": 0.21, "r²SCAN+rVV10": 0.28, "optB88-vdW": 0.2, "RPBE": 0.1}, {"member": "C49-TiSi₂(021)", "rev-vdW-DF2": 0.23, "r²SCAN+rVV10": 0.21, "optB88-vdW": 0.17, "RPBE": -0.22}, {"member": "C54-TiSi₂(111)", "rev-vdW-DF2": -0.37, "r²SCAN+rVV10": -0.44, "optB88-vdW": -0.4, "RPBE": -0.71}, {"member": "C54-TiSi₂(131)", "rev-vdW-DF2": -0.75, "r²SCAN+rVV10": -0.82, "optB88-vdW": -0.75, "RPBE": -1.05}, {"member": "TiN(100)", "rev-vdW-DF2": 1.05, "r²SCAN+rVV10": 1.33, "optB88-vdW": 1.05, "RPBE": 0.88}, {"member": "Ti₅Si₃(0001)", "note": "Ti(CH3NCH2)(N(CH3)2)Cl2* has no spin in r²SCAN+rVV10, which would make the slab a stronger magnet. Its energy includes rev-vdW-DF2's change with spin less the clean slab's, of -0.04 eV. Ti(CH3NCH2)(N(CH3)2)Cl2* had the program's warning on its electronic state: changed order, unconfirmed state. Ti(N(CH3)2)Cl2* has no spin in r²SCAN+rVV10, which would make the slab a stronger magnet. Its energy includes rev-vdW-DF2's change with spin less the clean slab's, of -0.04 eV. Ti(N(CH3)2)Cl2* had the program's warning on its electronic state: unconfirmed state. CH3NCH2* has no spin in r²SCAN+rVV10, which would make the slab a stronger magnet. Its energy includes rev-vdW-DF2's change with spin less the clean slab's, of -0.02 eV. CH3NCH2* had the program's warning on its electronic state: unconfirmed state.", "rev-vdW-DF2": -1.07, "r²SCAN+rVV10": -1.1, "optB88-vdW": -0.98, "RPBE": -0.96}, {"member": "γ-TiAl(110)", "rev-vdW-DF2": 0.11, "r²SCAN+rVV10": 0.15, "optB88-vdW": 0.15, "RPBE": 0.01}], "agreement": {"margin": 0.05, "all methods but RPBE": {"on_each_member's_sign": {"agree": 7, "disagree": 0}, "on_each_pair's_order": {"agree": 18, "disagree": 0, "too_close_to_tell": 3}}, "all methods": {"on_each_member's_sign": {"agree": 5, "disagree": 1, "too_close_to_tell": 1}, "on_each_pair's_order": {"agree": 17, "disagree": 2, "too_close_to_tell": 2}}, "r²SCAN+rVV10 against rev-vdW-DF2": {"on_each_member's_sign": {"agree": 7, "disagree": 0}, "on_each_pair's_order": {"agree": 20, "disagree": 0, "too_close_to_tell": 1}, "mean_difference": 0.0286, "mean_absolute_difference_as_percent_of_the_mean_size": 15.3, "mean_absolute_difference_in_changes_between_members_as_percent_of_their_mean_size": 15.7}, "optB88-vdW against rev-vdW-DF2": {"on_each_member's_sign": {"agree": 7, "disagree": 0}, "on_each_pair's_order": {"agree": 18, "disagree": 0, "too_close_to_tell": 3}, "mean_difference": 0.00429, "mean_absolute_difference_as_percent_of_the_mean_size": 6.1, "mean_absolute_difference_in_changes_between_members_as_percent_of_their_mean_size": 6.7}, "RPBE against rev-vdW-DF2": {"on_each_member's_sign": {"agree": 5, "disagree": 1, "too_close_to_tell": 1}, "on_each_pair's_order": {"agree": 18, "disagree": 2, "too_close_to_tell": 1}, "mean_difference": -0.194, "mean_absolute_difference_as_percent_of_the_mean_size": 41.7, "mean_absolute_difference_in_changes_between_members_as_percent_of_their_mean_size": 26.4}}}, {"quantity": "the barrier, as the rise from the reactants to the highest of them, the top and the products, in eV", "methods_and_checks": ["Plane-wave PAW DFT. rev-vdW-DF2 made the structures and vibrations, from starts that learned potentials proposed, and r²SCAN+rVV10, optB88-vdW and RPBE are single points on those structures. optB88-vdW is close kin to rev-vdW-DF2, so their agreement shows little, and RPBE has no dispersion, so it binds large fragments too weakly. A star marks what is adsorbed. Each fragment is alone in its cell on a clean face, where a film that grows is crowded and rough. Energies are electronic, with no zero-point energy unless they say so. Against 15 barriers of small molecules on Ru, Rh, Ir and NiAl, derived from measurements (three are those of functionals that match molecular beams, one of them RPBE), the mean absolute error was 0.41 eV (46% of the mean size) in rev-vdW-DF2, 0.50 (55%) in r²SCAN+rVV10, 0.35 (39%) in optB88-vdW and 0.16 (18%) in RPBE. On average rev-vdW-DF2 put the 7 from the gas 0.56 eV (77%) too low, the 5 splittings on the surface 0.29 eV (31%) too low and the 3 recombinations 0.28 eV (22%) too high. In rev-vdW-DF2, 29 differences between them of over 0.2 eV (0.87 on average) were 58% off, and 86% had the right sign. So rev-vdW-DF2 missed our pass mark (0.2 eV and 25%, with differences under 50% off and 85% right in sign). RPBE met it. Trends between faces are barely tested. No measured case had a halogen, a precursor or a large ligand, or was on Mo or a silicide. In all 26 whole reactions that were checked against tabulated enthalpies (of metal halides, carbonyls and RuO₄), all four methods put the way from the gaseous precursor to the film too far uphill, by a mean 1.6 to 1.9 eV a molecule (47% to 57% of the mean size). Their spread doesn't show this error, and how it's shared among the steps is unknown."], "members": [{"member": "Al₃Ti(110)", "rev-vdW-DF2": 0.41, "r²SCAN+rVV10": 0.48, "optB88-vdW": 0.39, "RPBE": 0.29}, {"member": "C49-TiSi₂(021)", "rev-vdW-DF2": 0.75, "r²SCAN+rVV10": 0.77, "optB88-vdW": 0.65, "RPBE": 0.47}, {"member": "C54-TiSi₂(111)", "note": "On the lowest proposed path DFT couldn't converge this step's saddle, so the barrier is only an estimate, which may be too high or too low.", "r²SCAN+rVV10": 0.89, "optB88-vdW": 0.78, "RPBE": 0.63}, {"member": "C54-TiSi₂(131)", "rev-vdW-DF2": 0.28, "r²SCAN+rVV10": 0.26, "optB88-vdW": 0.25, "RPBE": 0.22}, {"member": "TiN(100)", "rev-vdW-DF2": 1.12, "r²SCAN+rVV10": 1.33, "optB88-vdW": 1.08, "RPBE": 1.15}, {"member": "Ti₅Si₃(0001)", "note": "Ti(CH3NCH2)(N(CH3)2)Cl2* has no spin in r²SCAN+rVV10, which would make the slab a stronger magnet. Its energy includes rev-vdW-DF2's change with spin less the clean slab's, of -0.04 eV. Ti(CH3NCH2)(N(CH3)2)Cl2* had the program's warning on its electronic state: changed order, unconfirmed state. Ti(N(CH3)2)Cl2* has no spin in r²SCAN+rVV10, which would make the slab a stronger magnet. Its energy includes rev-vdW-DF2's change with spin less the clean slab's, of -0.04 eV. Ti(N(CH3)2)Cl2* had the program's warning on its electronic state: unconfirmed state. CH3NCH2* has no spin in r²SCAN+rVV10, which would make the slab a stronger magnet. Its energy includes rev-vdW-DF2's change with spin less the clean slab's, of -0.02 eV. CH3NCH2* had the program's warning on its electronic state: unconfirmed state. The top has no spin in r²SCAN+rVV10, which would make the slab a stronger magnet. Its energy includes rev-vdW-DF2's change with spin less the clean slab's, of -0.04 eV. The top had the program's warning on its electronic state: changed order, unconfirmed state.", "rev-vdW-DF2": 0.08, "r²SCAN+rVV10": 0.09, "optB88-vdW": 0.1, "RPBE": 0.06}, {"member": "γ-TiAl(110)", "rev-vdW-DF2": 0.63, "r²SCAN+rVV10": 0.68, "optB88-vdW": 0.63, "RPBE": 0.53}]}]}